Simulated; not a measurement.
{"formula": "CsRb(O2)Cl", "space_group": "Cm", "property": "band gap", "method": {"name": "HSE06, without phonons or spin–orbit coupling", "program": "dft", "known_error": "We have no test on such magnets, and in our tests on 44 magnetic insulators of 3d metals HSE06 missed the measured gap by 0.7 eV on average."}, "notes": ["The least direct gap is taken within one spin.", "Coordinates of k are in the reciprocal axes of the conventional cell.", "The remaining notes are on the crystal's structure and ground state.", "r²SCAN+rVV10 can choose the wrong magnetic order, or give one to a crystal that really has none."], "caution": "The crystal's structure or ground state is in some doubt; see the notes after the results.", "structure": {"cell": {"a": 7.681, "b": 4.903, "c": 7.883, "beta": 107.05}, "sites": [["Cs", "2a", 0, 0, 0], ["Rb", "2a", 0.4518, 0, 0.5278], ["Cl", "2a", 0.7307, 0, 0.2815], ["O", "4b", 0.2218, 0.1357, 0.7487]], "relaxed_in": "r²SCAN+rVV10", "starting_structure": "a calculated one from the Alexandria database"}, "values": {"band_gap_eV": 2.5, "gap_type": "indirect", "valence_top_at": "zone-boundary point k = (1, 0, 0)", "conduction_bottom_at": "Γ", "least_direct_gap_eV": 2.76, "least_direct_gap_at": "zone-boundary point k = (1, 0, 0)", "sizes_of_the_largest_moments_within_atomic_spheres_μB": {"O": 0.32}}, "ground_state": {"method": "r²SCAN+rVV10", "program": "dft", "energy_above_hull_meV_per_atom": 28, "band_gap_eV": 0.77, "magnetic_order": "ferromagnetic", "kind_of_order_is_decided_in_this_method": false}, "notes_on_the_results": {"notes": ["Both edges belong to the minority spin.", "The remaining notes are on the crystal's structure and ground state.", "The magnetic order is undecided, since the lowest states are too close to rank with confidence.", "The gap depends on the order: in r²SCAN+rVV10 and on the same k-points, another state, with opposed spins and no net moment, has a gap that is 0.22 eV wider."]}, "run_times": {"this_property": ["HSE06 single point with band energies (5 atoms, 63 k-points, bands at 7 k-points, spin-polarised): 17 s on 16 vCPUs (AMD EPYC)."]}}